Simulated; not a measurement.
{"formula": "Na2BaSi2O6", "space_group": "P2_1", "property": "piezoelectric response", "method": {"name": "r²SCAN, from the Berry phases and stresses of strained cells, the Born charges and the vibrations at Γ, at 0 K", "program": "dft", "known_error": "In our tests of r²SCAN on three crystals like wurtzite, d₃₃ was 2 to 20% from the measured one, and a soft crystal's coefficients, or those whose electrons' and atoms' parts largely cancel, can be much further off."}, "notes": ["The coefficients are the independent ones of one domain, in Voigt's notation, with x along a and y in the plane of a and b. e is for a held strain, and d for a free crystal. Both change sign in the inverted crystal.", "The remaining notes are on the crystal's structure and ground state.", "The gap in r²SCAN is typically 20 to 30% too narrow, by our tests."], "values": {"largest_longitudinal_e_C_per_m2": 0.22, "largest_longitudinal_d_pC_per_N": 3.6, "largest_shear_d_pC_per_N": 6.4, "size_of_hydrostatic_d_pC_per_N": 1.2, "largest_longitudinal_g_mV_m_per_N": 46.7, "largest_thickness_coupling_k2_percent": 0.7, "largest_shear_thickness_coupling_k2_percent": 1.7, "largest_clamped_film_e31f_C_per_m2": 0.23, "largest_harvesting_figure_GPa": 0.7, "e_C_per_m2": {"e14": 0.01, "e16": 0.19, "e21": 0.2, "e22": -0.06, "e23": -0.03, "e25": 0.03, "e34": 0.03, "e36": 0.05}, "d_pC_per_N": {"d14": 1.1, "d16": 6.0, "d21": 3.1, "d22": -0.6, "d23": -1.2, "d25": 1.7, "d34": 0.8, "d36": 1.7}, "elastic_constants_GPa": {"C11": 90.9, "C12": 28.8, "C13": 46.3, "C22": 118, "C23": 50.7, "C33": 114, "C44": 44.3, "C55": 18.9, "C66": 32.2, "C15": -1.1, "C25": -9.0, "C35": -0.9, "C46": -5.7}}, "structure": {"cell": {"a": 5.708, "b": 4.77, "c": 11.366, "beta": 91.47}, "sites": [["Na", "2a", 0.1818, -0.0022, 0.4851], ["Na", "2a", 0.3006, 0.5, 0.3211], ["Ba", "2a", 0.2518, 1.0121, 0.0971], ["Si", "2a", 0.2206, 0.9488, 0.8042], ["Si", "2a", 0.3218, 0.4567, 0.652], ["O", "2a", 0.0128, 0.5282, 0.1276], ["O", "2a", 0.1739, 0.6247, 0.7549], ["O", "2a", 0.2248, 0.5182, 0.5214], ["O", "2a", 0.2532, 0.1224, 0.679], ["O", "2a", 0.4024, 0.002, 0.3221], ["O", "2a", 0.4572, 0.9756, 0.8826]], "relaxed_in": "r²SCAN", "starting_structure": "a measured one from the Crystallography Open Database"}, "ground_state": {"method": "r²SCAN", "program": "dft", "energy_above_hull_meV_per_atom": 8, "magnetic_order": "none"}, "notes_on_the_results": {"notes": ["The longitudinal e is largest in size along (x, y, z) = (0.82, 0.55, 0.14), at +0.22 C/m². Of that, −0.03 comes from the electrons with the atoms held, and +0.25 from the atoms' shifts.", "A plate's most nearly longitudinal thickness vibration has a coupling k² of up to 0.7%, with the plate's normal along (x, y, z) = (0.84, 0.52, 0.18). Along it, the static permittivity with the cell held is 8.5, and the stiffness against stretching is 91 GPa. A shear thickness vibration's k² is up to 1.7%, with the normal along (x, y, z) = (0.98, 0.00, 0.21). Its motion is along (x, y, z) = (0.00, 1.00, 0.00), with an e of 0.19 C/m² in size and a stiffness at zero field of 30.5 GPa. The static permittivity along that normal is 8.3.", "In a film that its substrate holds in the plane, the transverse coefficient e₃₁,f, which is the charge on its faces for a stretch in the plane, is up to 0.23 C/m² in size, with the film's normal along (x, y, z) = (0.87, 0.44, 0.21). With that normal, e₃₁,f is −0.23 C/m² for a stretch along (x, y, z) = (−0.45, 0.89, −0.02), against −0.13 for one across that. Of the −0.23, +0.10 comes from the electrons with the atoms held, and −0.33 from the atoms' shifts. The harvesting figure e₃₁,f²/ε is up to 0.70 GPa, with the normal along (x, y, z) = (0.88, 0.44, 0.19), where the film's relative permittivity is 8.5.", "In size, the largest longitudinal d is 3.6 pC/N, along (x, y, z) = (0.81, 0.56, 0.18). The largest voltage coefficient g of a plate with electrodes on its faces, which is d over the free crystal's permittivity, both along its normal, is 46.7 mV m/N, along (x, y, z) = (0.82, 0.55, 0.15). The largest shear coefficient of any cut is 6.4 pC/N in size, with the field along (x, y, z) = (0.97, 0.00, 0.24), and the shear in a plane that contains the field. The hydrostatic coefficient, which is the polarisation that an equal pressure on all sides gives, is 1.2 pC/N in size. For a field along the polar axis, in whichever sense gives the larger result, the least of the three principal strain coefficients is −1.4 pC/N."]}, "run_times": {"this_property": ["r²SCAN DFPT Γ-point phonons, permittivity and Born charges with their ground state (22 atoms, 32 k-points, further k-points of its own for the field's response): 56 s on 16 vCPUs (Intel Xeon).", "r²SCAN single point with Berry-phase polarisation, 9 runs (22 atoms, 90 k-points): 9 to 14 s each on 16 vCPUs (AMD EPYC), summing to 1.8 min.", "Together these used 44 vCPU-minutes."]}}